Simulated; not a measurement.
{"formula": "GeSiS4", "space_group": "I-4", "property": "point defect", "of": {"defect": "Al on Ge's site"}, "method": {"name": "r²SCAN supercell at one k-point, searched from several starting structures in PBEsol, corrected for its size, and set against HSE06's band edges", "program": "VASP 6.6.1, with our DFT code for the band edges and the permittivity, and pydefect 0.10.1 for the correction", "known_error": "Twenty-four acceptors' levels were 0.26 eV from measured ones on average, and mostly too deep, and localised holes were up to 0.8 eV too deep; formation energies were 0.5 eV off for Schottky and Frenkel pairs, nearly all in halides, and a like calculation of neutral oxygen vacancies was 0.8 eV off."}, "notes": ["Charges from +3 to −1 were calculated, in a supercell of 48 atoms whose images lie 11.2 Å apart. There, at one mean-value k-point, away from Γ, VASP relaxed 15 defect structures with PBEsol, and then, with r²SCAN, the best at each charge that the defect held. A relaxation stops, often at its first step in the second functional, once it is predicted to gain under 4 meV more in the first or 8 meV in the second, and that gain is counted. One that runs out of steps may have up to 50 meV left. The size correction (after Kumagai and Oba) uses a static permittivity of 7.2 to 8.6 by axis.", "The remaining notes are on the crystal's structure and ground state.", "The gap in r²SCAN is typically 20 to 30% too narrow, by our tests."], "caution": "Some of these results are doubtful; see the notes after them.", "structure": {"cell": {"a": 5.616, "c": 8.853}, "sites": [["Ge", "2a", 0, 0, 0], ["Si", "2c", 0, 0.5, 0.25], ["S", "8g", 0.223, 0.2591, 0.1288]], "relaxed_in": "r²SCAN", "starting_structure": "a calculated one from the Alexandria database"}, "values": {"host_band_gap_eV": 3.58, "stable_charges": [3, 0, -1], "further_charges_may_be_stable": true, "transition_levels": [{"charges": "+3/0", "above_valence_band_eV": null, "below_conduction_band_eV": null}, {"charges": "0/-1", "above_valence_band_eV": 0.84, "below_conduction_band_eV": 2.74, "kind": "hole localised at the defect"}], "formation_energy_with_fermi_level_at_valence_band_top_eV": {"+3": 0.92, "+2": 1.08, "+1": 1.22, "0": 1.17, "-1": 2.02}, "formation_energy_with_fermi_level_in_mid_gap_eV": 0.23, "growth_for_these_energies": {"favours_the_defect": "most", "chemical_potentials_from_elements_at_0_K_eV": {"Al": -3.11, "Ge": -1.21}, "in_equilibrium_with": ["the phases into which the crystal would decompose, in its place", "elemental S", "solid SiS₂ from the Materials Project", "solid Al₂S₃ from the Materials Project"]}, "unpaired_electrons": {"+3": 0, "0": 1, "-1": 0}, "capture_of_a_carrier": {"charge_before": 0, "captures": "electron", "zero_phonon_line_eV": 2.74, "relaxation_energy_eV": 0.56, "mean_phonon_energy_meV": 40, "huang_rhys_factor": 14.0, "classical_barrier_to_nonradiative_capture_eV": 2.12, "emission_peak_if_radiative_eV": 2.18, "emission_width_at_300_K_eV": 0.44}}, "ground_state": {"method": "r²SCAN", "program": "our DFT code", "energy_above_hull_meV_per_atom": 9, "magnetic_order": "none"}, "notes_on_the_results": {"notes": ["Aligned by the mean electrostatic potential, HSE06's valence-band top lies 0.46 eV below r²SCAN's, and its conduction-band bottom 0.30 eV above r²SCAN's, whose gap is 2.82 eV with the supercell's settings. Unless it is said below, a deep level stays put while those edges move, so its depth changes by that edge's shift.", "The level (+3/0) isn't settled, since if the localised hole comes out too deep, it comes out too near the valence band. The crossing (+3/−1) doesn't depend on that, and lies 0.28 eV above the valence-band top. At the level (0/−1) the hole is localised on a single S (one with 1 Al and 1 Si neighbours). Its energy is taken from the orbital that it empties, in the distorted cell with that orbital filled, since r²SCAN would spread it out, and moves with the valence-band top from r²SCAN to HSE06.", "At a charge of −1, it has 4 S at 2.25 Å, where Ge had 4 S at 2.23 Å. At a charge of +3, it has 4 S at 2.22 to 2.45 Å, where Ge had 4 S at 2.23 Å (of which 1 S is now 3.16 Å away), and lies 1.4 Å off the site, and one S atom has moved 1.6 Å off its site. At a charge of 0 the defect has the localised hole. 60% of its orbital is on one S, with 22% on another S nearby. The first S's bond to Si, of 2.09 Å, lengthens by 0.06 Å, and its bond to Al, of 2.25 Å, lengthens by 0.11 Å. The S moves 0.29 Å relative to those neighbours.", "At a charge of +1 it or the atoms near it can rearrange, but the best such structure that was found misses being stable by 0.14 eV where it comes nearest: it has 4 S at 2.19 to 2.37 Å, where Ge had 4 S at 2.23 Å, and lies 0.4 Å off the site, and 2 S atoms have moved 0.7 to 0.9 Å off their sites.", "These energies put the crystal 9 meV per atom above its competing phases of other formulas, which is within the functional's error, so it is taken as level with them, which narrows the chemical potentials' range or fixes them.", "At a charge of 0 the defect can capture an electron from the conduction-band bottom, which frees 2.74 eV. The atoms then move, by 2.4 amu^½ Å in mass-weighted distance, and give 0.56 eV to phonons, so the emission peaks at 2.18 eV. Of that relaxation, 0.12 eV is the correction for the cell's size, mostly for the ions' polarisation beyond it. The motion and its forces are only those within the cell. By the forces that set off that motion, the phonons' mean energy is 40 meV, and so the Huang–Rhys factor is 14. That makes the band 0.35 eV wide at half its height in the cold, and 0.44 eV at 300 K. The two states' parabolas cross 2.1 eV up, which is the classical barrier to capture without light. Any error in HSE06's gap passes into these energies. Stiff modes rule the phonons' mean energy, so the Huang–Rhys factor is a lower bound. The electron is taken from its band's edge, though by this method it first traps itself in this crystal, by perhaps 0.25 eV, which would lower the zero-phonon line by as much. In our tests in GaN, this method's emission peaks were 0.15 to 0.9 eV too low.", "These numbers aren't settled, and are only for information. Counted from the valence-band top, the runs put the level (+3/0) at 0.09 eV.", "With the Fermi level less than 1.56 eV below the conduction-band bottom its energy is below zero, so it would form until it had pushed the Fermi level back.", "The size correction reaches 1.9 eV, so the energy at a charge of +3 is less sure. This Al has no valence electron left to give once the defect's charge is −1, so at +3 the further holes are on the host's atoms, some of which may have formed a new bond. Only the nearest neighbours are listed, so longer bonds may be left out. HSE06 often makes so wide a gap too narrow, by a few tenths of an eV or, in the widest, by over 2 eV, so levels may lie further from one edge or both than is given, and one just inside the true gap may be missed. The edges' error also passes into the formation energies of charged states, and of those with a shallow or localised carrier."]}, "run_times": {"this_property": ["Our DFT code, r²SCAN single point (6 atoms, 4×4×4 k-mesh): 13 s on 4 vCPUs (AMD EPYC 7571).", "Our DFT code, HSE06 single point with band energies (6 atoms, 4×4×4 k-mesh, bands at 2 k-points): 17 s on 16 vCPUs (AMD EPYC).", "Our DFT code, r²SCAN single point with band energies (6 atoms, 5×5×5 k-mesh, bands at 4 k-points): 7 s on 4 vCPUs (AMD EPYC).", "Our DFT code, r²SCAN DFPT Γ-point phonons, permittivity and Born charges with their ground state (6 atoms, 4×4×4 k-mesh, further k-points of its own for the field's response): 29 s on 4 vCPUs (Intel Xeon Platinum 8488C).", "pydefect, finite-size charge corrections, 22 runs: 2 to 3 s each on 4 vCPUs, summing to 47 s.", "Its runs, timed or not, include those on the perfect crystal, and any on an element, but not those behind its hull of competing phases."]}}